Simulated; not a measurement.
{"formula": "CaZn3O4", "space_group": "Amm2", "property": "Seebeck coefficient against doping and temperature", "of": {"carriers": "electrons"}, "method": {"name": "Boltzmann equation at a constant relaxation time, on HSE06's bands with spin–orbit coupling, as our own script fitted them to its levels and r²SCAN's", "program": "The DFT code and BoltzTraP2 26.3.1", "known_error": "In our only tests with gaps over 1 eV in r²SCAN, on three oxides and TiCoSb, whose gaps reach 2.2 eV, it fell short of all 14 measured coefficients, typically by a third."}, "notes": ["BoltzTraP2 interpolated the bands from 200 k-points that symmetry leaves distinct, and misses further points near the edges by about 1 meV.", "Each mass is that of one parabolic band with as many electrons and the same conductivity or Seebeck coefficient.", "The values without an axis are for grains of all orientations side by side.", "While one sign of carrier conducts, the coefficient depends on how the relaxation time changes with energy, and not on its length. The second set of values has scattering in proportion to the density of states, which in doped crystals missed measurements by more, nearly always falling short, and sometimes had the wrong sign.", "The highest power factor is sought among the dopings of 10¹⁷ to 10²¹ per cm³ that give the coefficient the carriers' own sign, and leave the Fermi level within 0.5 eV of the gap.", "Doping only moves the Fermi level in the static crystal's bands, which is crude at 10²¹ per cm³. Phonon drag and polarons are left out, and whether the crystal can be so doped or so heated isn't calculated.", "The remaining notes are on the crystal's structure and ground state.", "The gap of an oxide of Zn, Cd, In or tetravalent Sn in r²SCAN is often half the real one."], "caution": "Some of these results are doubtful; see the notes after them.", "structure": {"cell": {"a": 3.318, "b": 7.494, "c": 8.043}, "sites": [["Ca", "2a", 0, 0, 0], ["Zn", "2a", 0, 0, 0.3939], ["Zn", "4e", 0.5, 0.202, 0.6757], ["O", "2b", 0.5, 0, 0.2429], ["O", "2b", 0.5, 0, 0.8198], ["O", "4d", 0, 0.2042, 0.5461]], "relaxed_in": "r²SCAN", "starting_structure": "a calculated one from the Alexandria database"}, "values": {"net_doping_per_cm3": [1e+18, 1e+19, 1e+20, 1e+21], "seebeck_coefficient_microvolt_per_K": {"300 K": [-333, -152, -41, null], "600 K": [-424, -232, -81, null], "900 K": [-478, -283, -115, null]}, "seebeck_coefficient_with_scattering_by_density_of_states_microvolt_per_K": {"300 K": [-284, -113, -23, null], "600 K": [-373, -185, -48, null], "900 K": [-425, -232, -73, null]}, "seebeck_coefficient_by_axis_microvolt_per_K": {"a": {"300 K": [-333, -151, -41, null], "600 K": [-423, -231, -80, null], "900 K": [-477, -282, -114, null]}, "b": {"300 K": [-334, -152, -42, null], "600 K": [-424, -232, -81, null], "900 K": [-478, -284, -116, null]}, "c": {"300 K": [-333, -152, -41, null], "600 K": [-423, -231, -80, null], "900 K": [-477, -283, -114, null]}}, "conductivity_over_relaxation_time_1e18_per_ohm_m_s": {"300 K": [0.096, 0.95, 8.5, null], "600 K": [0.092, 0.91, 8.4, null], "900 K": [0.089, 0.88, 8.2, null]}, "conductivity_over_relaxation_time_by_axis_1e18_per_ohm_m_s": {"a": {"300 K": [0.097, 0.96, 8.6, null], "600 K": [0.093, 0.92, 8.5, null], "900 K": [0.09, 0.89, 8.3, null]}, "b": {"300 K": [0.097, 0.96, 8.7, null], "600 K": [0.094, 0.93, 8.6, null], "900 K": [0.091, 0.9, 8.4, null]}, "c": {"300 K": [0.093, 0.92, 8.3, null], "600 K": [0.09, 0.89, 8.1, null], "900 K": [0.086, 0.86, 8.0, null]}}, "fermi_level_above_the_conduction_band_bottom_eV": {"300 K": [-0.03, 0.05, 0.25, null], "600 K": [-0.12, 0.01, 0.25, null], "900 K": [-0.24, -0.05, 0.23, null]}, "conductivity_mass_in_electron_masses": {"300 K": [0.29, 0.3, 0.33, null], "600 K": [0.31, 0.31, 0.34, null], "900 K": [0.32, 0.32, 0.34, null]}, "seebeck_mass_in_electron_masses": {"300 K": [0.29, 0.29, 0.3, null], "600 K": [0.29, 0.29, 0.3, null], "900 K": [0.29, 0.3, 0.31, null]}, "highest_power_factor_over_relaxation_time_1e10_W_per_m_K2_s": {"300 K": 2.2, "600 K": 6.1, "900 K": 11}, "doping_at_that_power_factor_per_cm3": {"300 K": 1e+19, "600 K": 4e+19, "900 K": 7e+19}, "seebeck_coefficient_at_that_power_factor_microvolt_per_K": {"300 K": -134, "600 K": -134, "900 K": -133}, "gap_of_these_bands_eV": 2.84}, "ground_state": {"method": "r²SCAN", "program": "dft", "energy_above_hull_meV_per_atom": 97, "magnetic_order": "none"}, "notes_on_the_results": {"notes": ["The bands are r²SCAN's, corrected by a fit to HSE06's own levels at 62 k-points. Near the edges the fit misses a point that is left out of it by about 4 meV, on average.", "The bands have a gap of 2.84 eV, against a gap of 1.68 eV in r²SCAN with spin–orbit coupling.", "Within 0.3 eV of their bottom, the conduction bands have minima at Γ (one valley).", "A null Seebeck coefficient at one doping is where the Fermi level would lie over 0.5 eV beyond the gap, which wasn't calculated."]}, "run_times": {"this_property": ["r²SCAN+SOC single point with band energies, 3 runs (8 atoms, 90 k-points): from 8 s (bands at 31 k-points) to 14 s (bands at 81 k-points) on 16 vCPUs (AMD EPYC), summing to 33 s.", "r²SCAN+SOC single point with band energies, 3 runs (8 atoms, 90 k-points): from 15 s (bands at 7 k-points) to 21 s (bands at 16 k-points) on 4 vCPUs, summing to 52 s.", "Gaussian-process model of a hybrid's correction to the bands, 3 runs: 1 to 3 s each on 4 vCPUs (AMD EPYC), summing to 6 s.", "HSE06+SOC single point with band energies, 2 runs (8 atoms, 54 k-points, light settings): 45 s (bands at 20 k-points) and 61 s (bands at 26 k-points) on 16 vCPUs (AMD EPYC).", "BoltzTraP2, band interpolation and Boltzmann transport (8 atoms, 14 bands, 200 irreducible k-points): 9 s on 4 vCPUs (AMD EPYC).", "BoltzTraP2, band interpolation and search for valleys (8 atoms, 14 bands, 200 irreducible k-points): 4 s on 4 vCPUs (AMD EPYC).", "Together these used 42 vCPU-minutes."]}}